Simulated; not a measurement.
{"film": "amorphous InGaZnO₄ (cooled at 270 K/ps)", "defect": "one N in place of an O", "series": "N atoms in place of O in amorphous InGaZnO₄ (cooled at 270 K/ps), from site to site", "method": "Plane-wave PAW DFT in our DFT code, at the one k-point (¼, ¼, ¼) and at the film's own fixed lattice. r²SCAN found the structures, with the middle of a smooth cutoff at 330 eV in the searches and then at 540 eV. HSE06, DD-PBE0 and HISS are single points at those structures, at 510 eV. DD-PBE0 has 1/ε∞ = 0.279 of exact exchange, by the film's calculated ε∞, and HISS is a double range-separated hybrid. An even number of electrons was relaxed without spin, and then tested for a lower magnetic state in r²SCAN, but not in the hybrids. \"HSE06, relaxed\" is no single point, but has each structure converged again in HSE06. At each charge DFT relaxed starting structures about the site. Where a first round of those gave a form of the wanted sort, with an even number of electrons, a learned potential proposed more. The lowest form of that sort was taken, which needn't be the lowest in the cell. Where hops were searched, it then settled, step by step, into any lower minimum that it reaches with its charge kept, either over less than 0.2 eV or, if that minimum is no hop away, by a way no higher than its lowest hop. The film wasn't annealed about it. At −1 it's the ion N³⁻ at the chosen O's site, or within 2.5 Å of it. At 0 that N has one hole, and at +1 it's bonded to a neighbouring O, wherever the two then lie. A lone N with two holes, or one that is bonded to several O, wasn't searched. A single hole counts as trapped if two atoms have at least 0.45 of its spin in r²SCAN, by Hirshfeld's moments. r²SCAN tends to spread a hole, and to distort the film too little about it. It may find none where a hybrid would, and the hybrids' single points may bind one too weakly. That, or a missed form, would make the correlation energy U too low. A formation energy has the Fermi level at the same method's conduction edge, counts N from ½N₂ and O from ½O₂ at rest, and has Kumagai and Oba's correction for a charge's images. A level (q/q′) is the Fermi level at which those charges' lowest forms tie. Unless they say otherwise, levels are counted from the same method's conduction edge in the perfect cell, with its atoms at rest, so a positive one is in the band. The valence edge is that cell's highest filled level, and a level under it means that the holes would rather be in the band. Two charges' forms may lie at different places, and what is calculated from both then includes the energy of that move. The edges are from a 2×2×2 mesh through Γ. Electrons that spread over more than a quarter of the atoms are the band's, and give no value. Atoms' charges and spins, lengths and harmonic wavenumbers are r²SCAN's, the last with all but the defect's own atoms held. A free energy adds the ideal gases, those atoms' modes and an O₂'s spin states, less the chosen O's three modes for each O of the film that those atoms include or replace, and no other change in the film's vibrations or edges. To see whether the glass itself had relaxed, each of r²SCAN's forms was undone and relaxed, which can miss a gain. A form one hop away wasn't, and may include one. It's the end of a hop that was recorded, and others may end lower. In, Ga and Zn count as bonded to O, F or N within 2.65, 2.35 and 2.5 Å, and to Cl within 0.35 more. Two anions are bonded within 2.1 Å, or 2.3 with Cl. A metal's count of O leaves out an added O₂. Its bond to O is broken or made if it passes that length by 0.15 Å on both sides. Coordinates are in Å from the middle of the defect's anions, or from the O that has most of a lone hole, as are a form's distances to the chosen site and to other forms. The film's change leaves out any atom that is added or taken out, with its bonds.", "film's_making": "The film is modelled by 8 cubic, periodic and stoichiometric cells of 168 atoms, with no surface and no hydrogen of their own. A learned potential cooled each from a melt, at 270 K/ps from 1,900 to 700 K, at no pressure. r²SCAN relaxed the cells to zero pressure, though a cube keeps a shear stress of about 1 GPa, and aged them: it put a vacancy (neutral, and +2) or a proton at each O, or a hydride beside each metal atom, relaxed, undid that and relaxed again, and kept any form that was over 0.04 eV lower with no O–O or metal–metal bond. A wider search can still find lower ones. A sputtered or ALD film isn't made so, and its structure may differ.", "known_errors": "At 30 sites of ten such defects in three compositions, r²SCAN's search was repeated with up to twice the starts and other random shakes. Of their 55 forms, 51 kept their energy within 0.05 eV. The other four differed by 0.3 to 0.5 eV (20 to 35% of r²SCAN's mean gap), two each way, so a search can miss a lower form. In cells four times as large, relaxed again in r²SCAN at the lower cutoff and with no new search, 55 formation energies moved by 0.13 eV, and 39 levels by 0.12 (root mean squares; both about 9% of that gap). Those of charged added O, of two holes and of two trapped electrons moved by up to 0.5. At the same structures, 16 r²SCAN levels differed in VASP by 0.04 eV, and 47 formation energies by 0.08 (root mean squares; 3 and 6% of that gap). From each method's conduction edge, 27 two-electron levels of added O, and of N, F or Cl in an O's place, lay on average 0.60 eV higher in r²SCAN than in the RPA with G₀W₀'s edge, and 0.42 higher in HSE06 (20 and 14% of G₀W₀'s gap). DD-PBE0's and HISS's differed from the RPA's by 2 and 4% of it (root mean squares).", "lab_check": "No energy or level of this defect in an amorphous film was compared with a measurement, so those and their trends with composition are unchecked. In crystals, the enthalpies of making Zn₃N₂, GaN and InN from their metals' oxides and N₂, with O₂ given off, were compared with measured ones, at 298 K and with r²SCAN's harmonic modes. HSE06's were 8% too low (0.39 eV for each N; a root mean square), which misses our bar of 0.2 eV, DD-PBE0's 8%, r²SCAN's 6% and HISS's 3%. HSE06's changes between metals were off by 22% of the measured changes, within our bar of 50%. In crystalline ZnO, the (0/−1) level's depth under the conduction edge was compared with a measured optical threshold. HSE06's was 45% too shallow (0.95 eV), which misses our bar of 0.3 eV, r²SCAN's 72%, DD-PBE0's 30% and HISS's 27%, though a threshold can overstate a level's depth. There HSE06 puts most of the neutral form's hole on N, as is observed. The level's change between oxides is unchecked. HSE06's gap of amorphous InGaZnO₄ is 21% under measured ones, and DD-PBE0's and HISS's are 8 to 9% over.", "cell": {"atoms": "In24 Ga24 Zn24 O96", "side_Å": 12.91, "film's_density_g/cm³": 5.75}, "site": "cell 6, site 118 (In2Ga), an O that was chosen at random, apart from its cell's others", "that_O_in_the_perfect_film": {"its_metals_(and_how_many_O_each_has)": "Ga at 1.82 Å (4 O), In at 2.14 Å (6 O), In at 2.32 Å (5 O)", "Bader_charge_e": -1.28, "electron's_potential_energy_over_the_mean_at_O_eV": -0.15, "atoms_within_3.5_Å_of_it_xyz": "O 0.00 0.00 0.00; Ga 1.05 -0.27 1.47; In -1.35 -1.32 -1.01; In 0.05 2.31 0.21; O 1.37 1.59 1.69; Zn 1.55 0.66 -2.22; O 0.41 2.13 -1.93; O -0.69 -2.84 0.22; O -1.95 2.32 -0.33; O 2.50 -0.92 -1.62; O -2.96 -1.10 0.69; O 2.84 -0.72 1.63; O -2.76 0.02 -1.91; O 0.77 -0.68 3.31"}, "cell's_gap_eV": {"r²SCAN": 1.33, "HSE06": 2.44, "DD-PBE0": 3.42, "HISS": 3.37, "HSE06, relaxed": 2.51}, "calculated_static_permittivity_in_the_correction": 12.3, "charges": [{"charge": "+1", "starting_structures": "42", "it_is": "N bonded to an O", "bonds": ["O–N at 1.517 Å"], "its_anions": [{"atom": "O", "its_metals_(and_how_many_O_each_has)": "Zn at 2.05 Å (4 O), Zn at 2.18 Å (4 O), Zn at 2.27 Å (5 O)", "Bader_charge_e": -0.88}, {"atom": "N", "its_metals_(and_how_many_O_each_has)": "Ga at 1.91 Å (3 O), In at 2.21 Å (5 O), In at 2.44 Å (4 O)", "Bader_charge_e": -0.84}], "from_the_chosen_site_Å": 1.1, "film's_change": {"furthest_move": "O by 1.27 Å", "move_over_0.5_Å": "4 O, 3 In and 3 Zn", "bonds_broken": "4 In–O and 1 Zn–O", "bonds_made": "2 In–O and 5 Zn–O"}, "atoms_within_3.5_Å_xyz": "O 0.64 -0.15 -0.37; N -0.64 0.15 0.37; Ga -0.02 -0.06 2.16; Zn 1.28 1.53 -1.37; In -2.25 -1.10 -0.51; Zn 1.93 -1.65 0.56; Zn 0.53 -1.43 -2.24; In -0.81 2.55 0.78; O -0.40 2.51 -1.36; O 1.82 -0.55 2.25; O 0.34 1.77 2.45; O 1.11 -2.84 -0.91; O -1.62 -2.63 0.78; O 1.50 0.28 -2.94; O -1.35 -1.72 -2.51", "its_own_atoms'_wavenumbers_cm⁻¹": [757, 659, 463, 387, 294, 258], "highest_filled_Kohn–Sham_level,_where_it's_over_the_valence_edge_and_lies_at_the_defect,_from_the_conduction_edge_eV": {"r²SCAN": -1.15, "HSE06": -2.11, "DD-PBE0": -3.06, "HISS": -2.95, "HSE06, relaxed": -2.07}, "formation_energy_eV": {"r²SCAN": 4.64, "HSE06": 4.76, "DD-PBE0": 5.23, "HISS": 5.46, "HSE06, relaxed": 4.8}, "of_which_the_images'_correction_in_r²SCAN_eV": 0.07, "to_add_for_a_free_energy_eV": {"against": "1 bar of N₂ and 0.2 bar of O₂"}}, {"charge": "0", "starting_structures": "7, of which 1 shared their charge with a band, or had no bond to hold it", "its_anions": [{"atom": "N", "its_metals_(and_how_many_O_each_has)": "Ga at 1.90 Å (3 O), In at 2.18 Å (5 O), In at 2.34 Å (4 O)", "Bader_charge_e": -1.13, "spin": 0.77}], "atoms_with_at_least_0.1_of_the_hole's_spin": [{"atom": "N", "its_metals_(and_how_many_O_each_has)": "Ga at 1.90 Å (3 O), In at 2.18 Å (5 O), In at 2.34 Å (4 O)", "Bader_charge_e": -1.13, "spin": 0.77, "is_the_defect's_own_atom": true}], "from_the_chosen_site_Å": 0.06, "film's_change": {"furthest_move": "O by 0.10 Å"}, "atoms_within_3.5_Å_xyz": "N 0.00 0.00 0.00; Ga 1.04 -0.27 1.56; In -1.38 -1.37 -0.99; In 0.06 2.33 0.26; Zn 1.49 0.66 -2.15; O 1.34 1.60 1.82; O 0.39 2.17 -1.91; O 2.39 -0.92 -1.50; O -0.76 -2.92 0.25; O -1.96 2.32 -0.27; O -2.97 -1.10 0.75; O -2.81 0.00 -1.86; O 2.84 -0.71 1.72", "formation_energy_eV": {"r²SCAN": 4.47, "HSE06": 4.56, "DD-PBE0": 4.56, "HISS": 4.64, "HSE06, relaxed": 4.54}}, {"charge": "−1", "starting_structures": "23", "it_is": "a nitride ion", "its_anions": [{"atom": "N", "its_metals_(and_how_many_O_each_has)": "Ga at 1.88 Å (3 O), Zn at 2.13 Å (3 O), In at 2.14 Å (5 O), In at 2.24 Å (4 O)", "Bader_charge_e": -1.52}], "from_the_chosen_site_Å": 0.31, "film's_change": {"furthest_move": "Zn by 0.35 Å"}, "atoms_within_3.5_Å_xyz": "N 0.00 0.00 0.00; Ga 0.87 -0.32 1.63; Zn 1.16 0.43 -1.74; In -1.50 -1.33 -0.78; In -0.17 2.20 0.42; O 1.16 1.54 2.01; O 0.14 2.16 -1.79; O 2.40 -1.13 -1.38; O -0.92 -2.94 0.44; O -2.19 2.31 -0.12; O 2.68 -0.75 1.90; O -2.99 -0.02 -1.69; O -3.15 -1.13 0.94", "its_own_atoms'_wavenumbers_cm⁻¹": [668, 514, 371], "highest_filled_Kohn–Sham_level,_where_it's_over_the_valence_edge_and_lies_at_the_defect,_from_the_conduction_edge_eV": {"r²SCAN": -0.7, "HSE06": -1.7, "DD-PBE0": -2.65, "HISS": -2.49, "HSE06, relaxed": -1.76}, "formation_energy_eV": {"r²SCAN": 3.8, "HSE06": 3.59, "DD-PBE0": 3.2, "HISS": 3.41, "HSE06, relaxed": 3.54}, "of_which_the_images'_correction_in_r²SCAN_eV": 0.12, "to_add_for_a_free_energy_eV": {"against": "1 bar of N₂ and 0.2 bar of O₂"}}], "between_the_charges'_forms_in_r²SCAN_Å": {"+1 and 0": 1.1, "+1 and −1": 0.8, "0 and −1": 0.3}, "levels_from_the_conduction_edge_eV": {"(+1/−1)": {"r²SCAN": -0.42, "HSE06": -0.59, "DD-PBE0": -1.01, "HISS": -1.02, "HSE06, relaxed": -0.63}, "(+1/0)": {"r²SCAN": -0.17, "HSE06": -0.21, "DD-PBE0": -0.66, "HISS": -0.82, "HSE06, relaxed": -0.26}, "(0/−1)": {"r²SCAN": -0.67, "HSE06": -0.97, "DD-PBE0": -1.36, "HISS": -1.23, "HSE06, relaxed": -1.0}}, "those_levels_over_the_valence_edge_eV": {"(+1/−1)": {"r²SCAN": 0.91, "HSE06": 1.86, "DD-PBE0": 2.41, "HISS": 2.34, "HSE06, relaxed": 1.88}, "(+1/0)": {"r²SCAN": 1.15, "HSE06": 2.24, "DD-PBE0": 2.76, "HISS": 2.55, "HSE06, relaxed": 2.25}, "(0/−1)": {"r²SCAN": 0.66, "HSE06": 1.48, "DD-PBE0": 2.06, "HISS": 2.14, "HSE06, relaxed": 1.51}}, "correlation_energy_U,_the_second_electron's_level_less_the_first's_eV": {"r²SCAN": -0.5, "HSE06": -0.76, "DD-PBE0": -0.7, "HISS": -0.41, "HSE06, relaxed": -0.74}, "stablest_of_these_charges_at_the_conduction_edge,_before_any_hop": {"r²SCAN": "−1", "HSE06": "−1", "DD-PBE0": "−1", "HISS": "−1", "HSE06, relaxed": "−1"}, "those_methods_agree_on_it": true, "formation_energy_of_this_site's_bare_vacancy,_before_any_settling_elsewhere,_by_charge_eV": {"+2": {"r²SCAN": 2.95, "HSE06": 3.01, "DD-PBE0": 3.89, "HISS": 4.06, "HSE06, relaxed": 3.04}, "0": {"r²SCAN": 3.38, "HSE06": 3.11, "DD-PBE0": 3.17, "HISS": 3.53, "HSE06, relaxed": 3.09}}, "energy_of_filling_it_from_½N₂,_with_electrons_at_the_conduction_edge_eV": {"from charge 0 to −1": {"r²SCAN": 0.41, "HSE06": 0.47, "DD-PBE0": 0.03, "HISS": -0.12, "HSE06, relaxed": 0.45}, "from charge +2 to −1": {"r²SCAN": 0.85, "HSE06": 0.58, "DD-PBE0": -0.68, "HISS": -0.65, "HSE06, relaxed": 0.51}}, "note_on_the_runs": "A run of rough relaxations has up to four, with the time of all and the steps of the longest.", "run_times": ["rough r²SCAN relaxations of a search, in our DFT code, 35 runs (168 atoms): 74 to 3,108 s each on 4 vCPUs (AMD EPYC, Intel Xeon).", "relaxations with a learned potential, and not DFT, 2 runs (168 atoms): 7 to 8 s each on one shared H100.", "r²SCAN relaxation and single point, in our DFT code, 4 runs (168 atoms): 169 to 867 s each on 8 vCPUs (AMD EPYC, Intel Xeon).", "single points in HSE06, DD-PBE0, HISS, with the search for lower states, in our DFT code, 3 runs (168 atoms): 42 to 100 s each on one H100.", "HSE06 relaxation and single point, in our DFT code, 3 runs (168 atoms): 24 to 58 s each on one H100.", "r²SCAN force constants by finite differences, in our DFT code, 3 runs (168 atoms): 213 to 415 s each on 8 vCPUs (AMD EPYC, Intel Xeon).", "the molecule N₂ in each method, with its modes, in our DFT code (2 atoms): 132 s on 8 vCPUs (AMD EPYC).", "the molecule O₂ in each method, in our DFT code (2 atoms): 69 s on one H200.", "rough r²SCAN relaxations of a search, in our DFT code (168 atoms): 38 s on 8 vCPUs (AMD EPYC).", "single points in HSE06, DD-PBE0, HISS, with the search for lower states, in our DFT code (168 atoms): 51 s on one H200.", "HSE06 relaxation and single point, in our DFT code (168 atoms): 21 s on one H200.", "single points in r²SCAN, HSE06, DD-PBE0, HISS, with the search for lower states, in our DFT code (168 atoms): 133 s on one H200.", "single points in HSE06, with the search for lower states, in our DFT code (168 atoms): 43 s on one H200."]}